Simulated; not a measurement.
{"formula": "SrNi2V2O8", "space_group": "I4_1cd", "property": "Bader charges", "method": {"name": "r²SCAN+U (U = 2.4 eV on Ni and 1 eV on V), with Bader's analysis of the density", "program": "our DFT code", "known_error": "In our tests on over 100 crystals, our DFT code's and VASP's mean charges of an element differed by 0.01 e in the median, and by about 0.3 e at most, in perchlorates, where our DFT code's match a calculation with all the electrons."}, "notes": ["Sites are numbered by element in the order of the structure's list, and are given only where an element's atoms differ by 0.05 e or more.", "A Bader charge is not an oxidation state: in a salt it's usually smaller, and in an alloy it also counts how the atoms share the space.", "Our own script averages the atoms' charges, and gives any maximum of the density on a bond between two like atoms of a non-metal or metalloid to those atoms.", "The remaining notes are on the crystal's structure and ground state.", "In our tests on oxides of divalent Mn or Ni, the gap in r²SCAN with a U was mostly too narrow, by up to 1.8 eV.", "r²SCAN+U can choose the wrong magnetic order, or give one to a crystal that really has none."], "structure": {"cell": {"a": 12.179, "c": 8.335}, "sites": [["Sr", "8a", 0, 0, 0], ["Ni", "16b", 0.1666, 0.17, 0.2809], ["V", "16b", 0.0797, 0.2592, 0.9097], ["O", "16b", 0.0037, 0.3521, 0.5035], ["O", "16b", 0.0015, 0.171, 0.3088], ["O", "16b", 0.1605, 0.3314, 0.7741], ["O", "16b", 0.1573, 0.1795, 0.0401]], "relaxed_in": "r²SCAN+U (U = 2.4 eV on Ni and 1 eV on V)", "starting_structure": "a measured one from the Crystallography Open Database"}, "values": {"mean_charges_e": {"Sr": 1.69, "Ni": 1.39, "V": 2.26, "O": -1.13}, "charges_of_unlike_sites_e": {"O1": -1.12, "O2": -1.08, "O3": -1.15, "O4": -1.15}, "mean_basin_volumes_Å3": {"Sr": 17.0, "Ni": 8.5, "V": 7.4, "O": 13.2}}, "ground_state": {"method": "r²SCAN+U", "program": "our DFT code", "energy_above_hull_meV_per_atom": 0, "magnetic_order": "antiferromagnetic"}, "run_times": {"this_property": ["Our DFT code, r²SCAN+U single point with Bader charges (52 atoms, 81 k-points, spin-polarised): 3.5 min on 16 vCPUs (AMD EPYC)."]}}